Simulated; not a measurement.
{"material": "amorphous SiO₂/largely crystalline HfO₂ with an oxide layer of 75% Ta and 25% Lu", "family": "dipole layers between amorphous silica and largely crystalline hafnia", "design": {"dopant": "Lu", "codopant": "Ta", "share": 75}, "added_cations_1e14_per_cm2": {"Lu": 1.81, "Ta": 5.44}, "method": "Learned potentials made this structure. NEP89 quenched the two films, and PET-MAD relaxed them, and then, with every mass set to 25 u, melted the middle of the stack at 5000 K, held it at 3200 K for 4.5 ps, cooled it to 1400 K in 9 ps and then to 100 K, and relaxed it. r²SCAN at 500 eV (PAW, Γ point, dipole correction) then relaxed it for up to 12 steps, towards 0.12 eV/Å. Atoms tagged 0 stayed where the potentials put them, and those tagged 2 moved as one body. The undoped stacks' and crystalline oxides' values were calculated beforehand in the DFT code, with the same PAW files. A threshold shift is the vacuum step of a blank, which is the same stack with a layer of HfO₂, less this stack's.", "check_against_measurements": "This method missed its check: for six elements, differences between mean shifts were 0.32 V off, where 0.25 was allowed and predicting no change gives 0.44. That supports a large change's direction, and not its size. The other quantities are unchecked. No measured shift was compared for Lu.", "limits": "There is no silicon channel, gate metal or fixed charge, and the layer was put at the interface by hand. The potentials have no explicit long-range electrostatics. PET-MAD's energies favour large dipoles more than r²SCAN's do, so it probably exaggerates differences between layers. The slab's free faces can set its gap. The melt's height is fixed by an assumed volume for each oxide, which the added thickness mostly repeats.", "note": "This is one small glass. Its step scatters from glass to glass by 0.6 to 1.2 V, depending on the layer, so only the mean of many is a prediction. A state's shares are as the DFT code divides it among the atoms, and another division would give other shares.", "zero_of_the_shifts": "The blank only adds HfO₂ to HfO₂, which should shift nothing, yet its vacuum step lies 0.26 ± 0.05 V from that of the stack with no layer, for an unknown cause. So the zero of these shifts is unsure by about that much, and those from the blank were mostly more negative than the measured ones.", "threshold_shift_of_all_cells_V": {"mean": 0.035, "standard_error": 0.078, "cells": 127, "mean_from_the_stack_with_no_layer": 0.296}, "r2SCAN": {"vacuum_step_hafnia_less_silica_eV": -2.103, "slab_gap_eV": 3.103, "highest_filled_state_shares": {"O": 0.93, "Si": 0.03, "Hf": 0.0, "Ta": 0.01, "Lu": 0.03}, "lowest_empty_state_shares": {"O": 0.39, "Si": 0.0, "Hf": 0.14, "Ta": 0.46, "Lu": 0.01}, "threshold_shift_V": 0.414, "largest_force_left_eV_per_angstrom": 0.399, "dopants": {"Lu": {"effective_coordination_number": 5.66, "oxygen_bond_angstrom": 2.225, "share_of_its_oxygens_on_Si": 0.46, "share_of_its_oxygens_on_Hf": 0.62}, "Ta": {"effective_coordination_number": 4.97, "oxygen_bond_angstrom": 1.936, "share_of_its_oxygens_on_Si": 0.15, "share_of_its_oxygens_on_Hf": 0.77}}, "Si_O_Si_bridges": 44, "oxygens_on_one_Si": 8, "O_O_bonds": 0}, "structure_from_the_learned_potentials": {"cell_angstrom": [10.5, 10.5, 30.0], "elements": "O O O O O O O O O Si O O Si Si O Si Si Si O O O O O O O Si O O O O O Si O O O O O O O O O O Si Si Si O Si O O O Si O O O Si Si O O Si Si Si O Si O Si Si O O Si O Si Si O Hf O O O O O O O Hf Hf O O O Hf Hf O Hf O O O Hf Hf O Hf O O O Hf O O O O O O Hf O O O O Hf O O Hf O Hf Hf O O O O Hf O Hf O O O O O Hf O Hf Hf O Hf Hf O Hf O Hf O O Ta Lu O Ta O O O O O O Ta O O Ta O O O Ta O Ta O O O O Lu O", "tags": "10010001001010111010110111011000110111100011001000000010111011111011000022212112122111212112221111111212121121222111112212211211122222122122212211111111111111111111111111", "positions_angstrom": [[1.705, 0.971, 10.729], [7.977, 2.748, 7.096], [0.426, 9.484, 7.678], [5.033, 7.795, 13.347], [2.584, 2.646, 5.968], [4.185, 0.449, 6.429], [9.515, 9.741, 5.491], [1.806, 5.549, 10.231], [2.039, 4.202, 7.994], [7.746, 1.691, 8.291], [9.694, 0.202, 12.574], [6.371, 1.012, 7.834], [2.628, 0.502, 9.516], [0.568, 9.525, 6.052], [4.854, 3.886, 10.848], [5.305, 5.143, 9.938], [1.822, 6.467, 11.582], [9.56, 9.828, 8.466], [7.572, 10.466, 11.136], [1.297, 8.131, 5.554], [8.6, 6.17, 10.346], [4.225, 0.739, 9.86], [8.597, 4.931, 5.854], [8.662, 8.217, 12.085], [7.447, 2.222, 9.776], [1.857, 1.678, 12.166], [0.085, 3.268, 6.466], [0.483, 6.722, 15.037], [5.546, 6.35, 11.016], [8.351, 9.051, 7.71], [9.152, 0.88, 8.296], [5.559, 10.349, 7.087], [1.917, 0.595, 13.42], [0.372, 7.159, 11.548], [2.138, 6.81, 7.73], [2.817, 9.37, 9.468], [9.729, 9.507, 10.046], [5.762, 1.664, 11.849], [2.005, 5.732, 13.04], [9.245, 4.48, 8.438], [2.243, 1.184, 8.12], [7.773, 6.522, 7.805], [1.846, 5.929, 14.645], [4.736, 7.561, 11.794], [9.147, 3.828, 6.93], [1.614, 5.299, 5.671], [4.774, 2.906, 12.102], [8.038, 7.598, 5.468], [1.598, 0.23, 5.718], [6.657, 4.666, 9.065], [1.607, 3.85, 6.476], [4.051, 5.562, 8.988], [10.165, 6.702, 6.834], [6.602, 9.758, 5.947], [7.239, 1.547, 11.223], [1.216, 6.734, 6.395], [0.492, 2.506, 12.313], [5.354, 3.532, 13.514], [4.447, 9.6, 9.701], [2.69, 1.112, 6.551], [9.296, 6.715, 11.743], [3.128, 7.406, 11.52], [8.958, 9.694, 11.488], [5.126, 8.896, 10.945], [9.611, 1.843, 12.945], [8.066, 5.465, 8.986], [3.222, 2.517, 12.319], [8.271, 2.341, 12.178], [8.619, 6.443, 6.432], [5.19, 9.317, 8.319], [2.451, 5.576, 8.742], [8.099, 9.102, 6.098], [5.592, 3.89, 22.714], [4.123, 7.391, 24.102], [2.827, 2.144, 24.476], [3.175, 2.477, 18.014], [5.269, 9.14, 24.527], [5.658, 9.669, 16.874], [1.628, 2.152, 20.921], [8.122, 3.892, 22.524], [5.882, 1.621, 17.996], [6.709, 5.64, 23.005], [1.458, 2.144, 23.002], [4.13, 2.312, 20.388], [7.229, 5.584, 20.972], [4.442, 7.781, 20.222], [1.46, 9.142, 22.999], [8.518, 3.912, 20.491], [0.021, 2.14, 24.528], [8.318, 0.069, 20.419], [7.126, 7.157, 18.633], [2.828, 9.145, 24.474], [2.826, 5.646, 24.475], [4.123, 0.39, 24.104], [7.539, 5.564, 17.094], [8.251, 9.581, 15.952], [5.701, 3.143, 19.241], [0.441, 9.62, 15.452], [6.914, 2.43, 20.785], [1.993, 5.633, 20.886], [9.652, 8.016, 15.941], [2.873, 7.392, 22.517], [1.962, 9.172, 20.892], [5.268, 5.64, 24.527], [3.171, 9.788, 15.94], [8.077, 5.643, 24.481], [1.373, 0.492, 18.911], [0.132, 1.896, 18.484], [0.342, 3.893, 22.715], [6.814, 9.029, 20.803], [0.344, 7.393, 22.714], [0.021, 9.142, 24.527], [9.374, 7.392, 24.107], [4.023, 4.174, 15.716], [9.362, 1.888, 20.075], [2.669, 3.774, 20.21], [4.381, 7.435, 17.753], [4.268, 0.674, 17.208], [4.122, 3.89, 24.105], [8.123, 0.392, 22.522], [9.412, 9.009, 20.432], [8.079, 2.144, 24.482], [8.124, 7.391, 22.523], [0.37, 5.763, 18.312], [9.632, 5.716, 19.978], [6.71, 2.142, 23.007], [7.382, 10.13, 18.66], [3.443, 1.765, 15.566], [8.292, 6.65, 15.593], [2.872, 0.392, 22.518], [5.595, 0.392, 22.715], [9.375, 0.391, 24.106], [0.344, 0.392, 22.711], [1.458, 5.644, 23.001], [5.695, 8.685, 18.87], [5.269, 2.141, 24.532], [6.711, 9.142, 23.004], [2.782, 0.557, 20.339], [5.597, 7.391, 22.714], [9.373, 3.891, 24.108], [8.078, 9.144, 24.48], [8.29, 7.271, 20.354], [2.87, 3.892, 22.52], [0.02, 5.642, 24.529], [2.439, 3.261, 16.381], [4.717, 8.033, 15.369], [8.959, 1.411, 17.399], [1.75, 0.34, 15.26], [7.471, 4.168, 15.407], [3.117, 6.571, 15.452], [4.277, 4.786, 19.203], [0.835, 3.727, 19.017], [1.386, 4.363, 15.091], [5.751, 4.21, 17.308], [4.233, 5.624, 17.282], [1.799, 7.198, 18.818], [5.741, 6.273, 16.121], [7.472, 0.446, 16.873], [1.045, 1.823, 16.409], [2.334, 4.99, 17.44], [9.178, 5.633, 12.906], [2.665, 7.459, 20.415], [9.578, 4.858, 17.045], [5.838, 3.36, 15.314], [9.571, 2.437, 14.419], [6.356, 1.569, 15.569], [7.585, 4.075, 18.807], [9.853, 7.45, 17.77], [9.549, 4.633, 14.705], [4.121, 10.228, 19.006]]}, "structure_after_r2SCAN": {"cell_angstrom": [10.5, 10.5, 30.0], "elements": "O O O O O O O O O Si O O Si Si O Si Si Si O O O O O O O Si O O O O O Si O O O O O O O O O O Si Si Si O Si O O O Si O O O Si Si O O Si Si Si O Si O Si Si O O Si O Si Si O Hf O O O O O O O Hf Hf O O O Hf Hf O Hf O O O Hf Hf O Hf O O O Hf O O O O O O Hf O O O O Hf O O Hf O Hf Hf O O O O Hf O Hf O O O O O Hf O Hf Hf O Hf Hf O Hf O Hf O O Ta Lu O Ta O O O O O O Ta O O Ta O O O Ta O Ta O O O O Lu O", "tags": "10010001001010111010110111011000110111100011001000000010111011111011000022212112122111212112221111111212121121222111112212211211122222122122212211111111111111111111111111", "positions_angstrom": [[1.575, 0.901, 10.633], [7.977, 2.748, 7.096], [0.426, 9.484, 7.678], [4.999, 7.626, 13.278], [2.584, 2.646, 5.968], [4.185, 0.449, 6.429], [9.515, 9.741, 5.491], [1.75, 5.509, 10.2], [2.039, 4.202, 7.994], [7.746, 1.691, 8.291], [9.62, 0.099, 12.543], [6.371, 1.012, 7.834], [2.574, 0.436, 9.483], [0.568, 9.525, 6.052], [4.793, 3.823, 10.819], [5.292, 5.083, 9.919], [1.766, 6.398, 11.554], [9.56, 9.828, 8.466], [7.52, 10.409, 11.058], [1.297, 8.131, 5.554], [8.597, 6.183, 10.319], [4.156, 0.685, 9.887], [8.597, 4.931, 5.854], [8.598, 8.16, 12.066], [7.412, 2.222, 9.765], [1.771, 1.531, 12.093], [0.085, 3.268, 6.466], [0.392, 6.36, 15.078], [5.544, 6.274, 11.001], [8.351, 9.051, 7.71], [9.152, 0.88, 8.296], [5.559, 10.349, 7.087], [1.833, 0.337, 13.239], [0.345, 7.141, 11.569], [2.138, 6.81, 7.73], [2.785, 9.309, 9.422], [9.707, 9.452, 10.032], [5.717, 1.586, 11.803], [1.922, 5.58, 12.969], [9.245, 4.48, 8.438], [2.243, 1.184, 8.12], [7.773, 6.522, 7.805], [1.716, 5.585, 14.564], [4.696, 7.465, 11.727], [9.147, 3.828, 6.93], [1.614, 5.299, 5.671], [4.686, 2.796, 12.036], [8.038, 7.598, 5.468], [1.598, 0.23, 5.718], [6.657, 4.666, 9.065], [1.607, 3.85, 6.476], [4.051, 5.562, 8.988], [10.165, 6.702, 6.834], [6.602, 9.758, 5.947], [7.192, 1.49, 11.175], [1.216, 6.734, 6.395], [0.437, 2.386, 12.339], [5.189, 3.392, 13.497], [4.407, 9.558, 9.683], [2.69, 1.112, 6.551], [9.266, 6.686, 11.719], [3.083, 7.315, 11.501], [8.891, 9.621, 11.439], [5.068, 8.824, 10.922], [9.536, 1.713, 12.906], [8.066, 5.465, 8.986], [3.143, 2.362, 12.246], [8.229, 2.266, 12.132], [8.619, 6.443, 6.432], [5.19, 9.317, 8.319], [2.451, 5.576, 8.742], [8.099, 9.102, 6.098], [5.449, 3.378, 22.379], [3.98, 6.878, 23.766], [2.684, 1.631, 24.142], [2.309, 2.016, 18.015], [5.126, 8.628, 24.192], [5.463, 9.315, 16.573], [1.437, 1.641, 20.556], [7.979, 3.379, 22.189], [5.51, 1.364, 17.636], [6.566, 5.128, 22.67], [1.315, 1.631, 22.667], [3.954, 1.848, 19.987], [7.097, 5.067, 20.627], [4.3, 7.283, 19.991], [1.316, 8.63, 22.664], [8.648, 3.508, 20.173], [-0.123, 1.628, 24.193], [8.107, -0.247, 20.118], [6.927, 6.75, 18.366], [2.685, 8.633, 24.139], [2.683, 5.134, 24.14], [3.979, -0.122, 23.769], [7.46, 5.202, 16.957], [8.096, 9.211, 15.824], [5.641, 2.732, 19.092], [0.228, 9.181, 15.143], [6.801, 1.762, 20.483], [1.805, 5.153, 20.518], [9.483, 7.664, 15.893], [2.729, 6.88, 22.182], [1.792, 8.654, 20.59], [5.124, 5.127, 24.192], [2.935, 9.294, 15.735], [7.934, 5.131, 24.146], [1.139, -0.205, 18.646], [0.102, 1.397, 18.322], [0.199, 3.38, 22.38], [6.621, 8.53, 20.508], [0.2, 6.88, 22.379], [-0.122, 8.63, 24.192], [9.23, 6.879, 23.772], [3.868, 3.574, 15.802], [9.299, 1.382, 19.892], [2.444, 3.278, 19.789], [4.265, 7.02, 17.538], [4.044, 0.127, 17.005], [3.978, 3.377, 23.77], [7.98, -0.12, 22.187], [9.182, 8.651, 20.146], [7.936, 1.631, 24.147], [7.981, 6.878, 22.188], [0.22, 5.362, 18.174], [9.532, 5.398, 19.872], [6.567, 1.63, 22.672], [7.031, 9.831, 18.432], [3.169, 1.287, 15.532], [8.146, 6.351, 15.442], [2.729, -0.12, 22.183], [5.451, -0.12, 22.38], [9.232, -0.122, 23.77], [0.201, -0.12, 22.376], [1.315, 5.131, 22.666], [5.539, 8.247, 18.696], [5.126, 1.628, 24.196], [6.567, 8.629, 22.669], [2.569, 0.039, 20.033], [5.453, 6.878, 22.379], [9.229, 3.379, 23.773], [7.935, 8.632, 24.145], [8.16, 6.895, 20.051], [2.727, 3.38, 22.185], [-0.123, 5.13, 24.194], [2.133, 2.826, 16.212], [4.592, 7.638, 15.261], [8.83, 0.946, 17.306], [1.548, -0.098, 15.028], [7.399, 3.866, 15.281], [3.018, 6.058, 15.406], [4.131, 4.31, 18.98], [0.24, 3.378, 19.037], [1.281, 3.995, 14.893], [5.721, 3.921, 17.221], [4.101, 5.198, 17.11], [1.687, 6.81, 18.463], [5.562, 5.771, 15.866], [7.314, 0.115, 16.658], [0.763, 1.363, 16.116], [2.088, 4.466, 17.401], [9.142, 5.556, 12.825], [2.518, 6.967, 20.1], [9.488, 4.538, 16.828], [5.771, 3.054, 15.239], [9.431, 2.251, 14.384], [6.374, 1.275, 15.292], [7.622, 3.529, 18.552], [9.558, 7.036, 17.744], [9.408, 4.419, 14.556], [3.968, 9.742, 18.792]]}, "run_times": ["melt and quench of 2 cells with the learned potential PET-MAD, 64 runs (170 atoms): 3,289 to 6,056 s each on 4 vCPUs (AMD EPYC, Intel Xeon).", "r²SCAN relaxation, 127 runs (170 atoms): 133 to 1,243 s each on 16 vCPUs (AMD EPYC, Intel Xeon).", "HSE06 single point, 4 runs (170 atoms): 658 to 1,104 s each on 16 vCPUs (AMD EPYC, Intel Xeon)."]}